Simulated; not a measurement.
{"formula": "Sc3Mg2Co", "space_group": "Cmmm", "property": "magnetic moments under pressure", "method": {"name": "r²SCAN, from cells of slightly less and more volume with the shape and atoms relaxed, at 0 K", "program": "dft", "known_error": "In our tests of r²SCAN on three strongly magnetic metals, the net moment's fall with pressure was within 12% of the measured one in two of them, but three times too small in YFe₂, and in 29 crystals whose d ln m/d ln V was 1 or more, another meta-GGA found no magnetic order in half, and typically differed by a factor of two in the rest."}, "notes": ["The remaining notes are on the crystal's structure and ground state.", "r²SCAN puts the magnetic metals Cr, Fe and Co too low in energy beside many of their compounds, so one that has been made can seem unstable, most of all where that element is among its competing phases."], "caution": "The crystal's structure or ground state is in some doubt; see the notes after the results.", "values": {"log_moment_slope_with_log_volume": 2.38, "hydrostatic_bulk_modulus_GPa": 50.3}, "structure": {"cell": {"a": 4.992, "b": 15.946, "c": 3.302}, "sites": [["Sc", "2a", 0, 0, 0], ["Sc", "4j", 0, 0.3815, 0.5], ["Mg", "4i", 0, 0.1983, 0], ["Co", "2b", 0.5, 0, 0]], "relaxed_in": "r²SCAN", "starting_structure": "a calculated one from the Alexandria database"}, "ground_state": {"method": "r²SCAN", "program": "dft", "energy_above_hull_meV_per_atom": 147, "magnetic_order": "antiferromagnetic", "kind_of_order_is_decided_in_this_method": false}, "notes_on_the_results": {"notes": ["With 2% less and more volume (steps of 0.02 in ln V), and the shape and atoms relaxed, in the same magnetic order, the pressure changes by +1.04 and −0.97 GPa, which is a bulk modulus of 50.3 GPa. Each 1% of volume changes a by 0.26%, b by 0.35% and c by 0.39%.", "The integral of the spin density's size, which is 0.27 μB per atom, changes by −4.99% when squeezed and by +4.53% when stretched, so d ln m/d ln V is 2.38.", "The remaining notes are on the crystal's structure and ground state.", "The magnetic order is undecided, since the lowest states are too close to rank with confidence. DFT often gives a metal weak moments that the real one lacks, so this one's may not be real."]}, "run_times": {"this_property": ["r²SCAN relaxation in a fixed cell, 6 runs (12 atoms, 320 k-points, spin-polarised): from 35 s (1 step) to 84 s (4 steps) on 16 vCPUs (Intel Xeon), summing to 5.8 min."]}}